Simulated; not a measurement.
{"formula": "Ti3O5", "space_group": "P2/c", "property": "infrared spectrum", "method": {"name": "r²SCAN+U (U = 1.4 eV on Ti), from the harmonic vibrations at Γ and the Born charges, with those charges from Berry phases, and with the electronic permittivity in PBEsol+U (U = 4 eV on Ti)", "program": "dft", "known_error": "In our tests of r²SCAN on 200 measured infrared and Raman lines of 41 crystals, half of the frequencies were within 1.6% and nine in ten within 7%, soft ones worst, but no intensity was compared with a measurement; none of those tests was on a magnet."}, "notes": ["By symmetry, the optical modes are 23Ag + 25Bg, seen in Raman spectra alone; and 22Au + 23Bu, seen in infrared spectra alone.", "Only a few kinds of bond are examined in naming a mode's motion, so it may also stretch others.", "The lines are at their harmonic, transverse frequencies. Stability away from Γ wasn't calculated. Intensities are areas, averaged over directions and for a mole of the formula as it's written. A relative one has the largest as 100, and is null where symmetry forbids the line. Brackets give the direction of the field that is absorbed. Only the main shares of the kinetic energy are given.", "The remaining notes are on the crystal's structure and ground state.", "r²SCAN+U can choose the wrong magnetic order, or give one to a crystal that really has none.", "A U can give moments to a compound with one d electron that really has none, as it does the metal SrVO₃, and VO₂, whose ions really pair."], "structure": {"cell": {"a": 7.153, "b": 5.14, "c": 10.041, "beta": 108.79}, "sites": [["Ti", "4g", 0.1577, 0.2355, 0.3833], ["Ti", "4g", 0.2519, 0.2498, 0.7544], ["Ti", "4g", 0.3424, 0.2535, 0.1193], ["O", "2e", 0, 0.9426, 0.25], ["O", "2f", 0.5, 0.5398, 0.25], ["O", "4g", 0.1231, 0.3973, 0.1758], ["O", "4g", 0.2195, 0.0819, 0.5667], ["O", "4g", 0.2851, 0.4054, 0.9464], ["O", "4g", 0.396, 0.092, 0.3345]], "relaxed_in": "r²SCAN+U (U = 1.4 eV on Ti)", "starting_structure": "a measured one from the Crystallography Open Database"}, "values": {"infrared_active_lines": 45, "strongest_line_cm-1": 451, "its_intensity_km_per_mol": 1182, "total_intensity_km_per_mol": 10932, "highest_polar_longitudinal_frequency_cm-1": 835, "lines": [{"frequency_cm-1": 91, "symmetry": "Bg", "relative_intensity": null, "raman_active": true, "kinetic_energy": "Ti 76%, O 24%"}, {"frequency_cm-1": 130, "symmetry": "Ag", "relative_intensity": null, "raman_active": true, "kinetic_energy": "Ti 63%, O 37%"}, {"frequency_cm-1": 130, "symmetry": "Bg", "relative_intensity": null, "raman_active": true, "kinetic_energy": "Ti 82%, O 18%"}, {"frequency_cm-1": 147, "symmetry": "Bu (⊥ b)", "relative_intensity": 3, "raman_active": false, "kinetic_energy": "Ti 90%"}, {"frequency_cm-1": 150, "symmetry": "Ag", "relative_intensity": null, "raman_active": true, "kinetic_energy": "Ti 82%, O 18%"}, {"frequency_cm-1": 162, "symmetry": "Bg", "relative_intensity": null, "raman_active": true, "kinetic_energy": "Ti 69%, O 31%"}, {"frequency_cm-1": 174, "symmetry": "Au (∥ b)", "relative_intensity": 1, "raman_active": false, "kinetic_energy": "Ti 66%, O 34%"}, {"frequency_cm-1": 187, "symmetry": "Ag", "relative_intensity": null, "raman_active": true, "kinetic_energy": "Ti 77%, O 23%"}, {"frequency_cm-1": 187, "symmetry": "Bu (⊥ b)", "relative_intensity": 1, "raman_active": false, "kinetic_energy": "Ti 80%, O 20%"}, {"frequency_cm-1": 192, "symmetry": "Bg", "relative_intensity": null, "raman_active": true, "kinetic_energy": "Ti 85%"}, {"frequency_cm-1": 192, "symmetry": "Au (∥ b)", "relative_intensity": 0, "raman_active": false, "kinetic_energy": "Ti 79%, O 21%"}, {"frequency_cm-1": 195, "symmetry": "Bg", "relative_intensity": null, "raman_active": true, "kinetic_energy": "Ti 90%"}, {"frequency_cm-1": 207, "symmetry": "Ag", "relative_intensity": null, "raman_active": true, "kinetic_energy": "Ti 93%"}, {"frequency_cm-1": 207, "symmetry": "Bu (⊥ b)", "relative_intensity": 0, "raman_active": false, "kinetic_energy": "Ti 83%, O 17%"}, {"frequency_cm-1": 216, "symmetry": "Bu (⊥ b)", "relative_intensity": 1, "raman_active": false, "kinetic_energy": "O 76%, Ti 24%"}, {"frequency_cm-1": 220, "symmetry": "Bg", "relative_intensity": null, "raman_active": true, "kinetic_energy": "O 64%, Ti 36%"}, {"frequency_cm-1": 220, "symmetry": "Au (∥ b)", "relative_intensity": 2, "raman_active": false, "kinetic_energy": "Ti 66%, O 34%"}, {"frequency_cm-1": 229, "symmetry": "Bg", "relative_intensity": null, "raman_active": true, "kinetic_energy": "O 71%, Ti 29%"}, {"frequency_cm-1": 241, "symmetry": "Ag", "relative_intensity": null, "raman_active": true, "kinetic_energy": "Ti 72%, O 28%"}, {"frequency_cm-1": 246, "symmetry": "Bu (⊥ b)", "relative_intensity": 41, "raman_active": false, "kinetic_energy": "Ti 52%, O 48%"}, {"frequency_cm-1": 251, "symmetry": "Ag", "relative_intensity": null, "raman_active": true, "kinetic_energy": "O 73%, Ti 27%"}, {"frequency_cm-1": 252, "symmetry": "Au (∥ b)", "relative_intensity": 12, "raman_active": false, "kinetic_energy": "O 52%, Ti 48%"}, {"frequency_cm-1": 262, "symmetry": "Au (∥ b)", "relative_intensity": 0, "raman_active": false, "kinetic_energy": "O 55%, Ti 45%"}, {"frequency_cm-1": 270, "symmetry": "Bu (⊥ b)", "relative_intensity": 35, "raman_active": false, "kinetic_energy": "O 76%, Ti 24%"}, {"frequency_cm-1": 271, "symmetry": "Ag", "relative_intensity": null, "raman_active": true, "kinetic_energy": "O 55%, Ti 45%"}, {"frequency_cm-1": 272, "symmetry": "Bg", "relative_intensity": null, "raman_active": true, "kinetic_energy": "Ti 50%, O 50%"}, {"frequency_cm-1": 276, "symmetry": "Bu (⊥ b)", "relative_intensity": 9, "raman_active": false, "kinetic_energy": "Ti 72%, O 28%"}, {"frequency_cm-1": 289, "symmetry": "Bu (⊥ b)", "relative_intensity": 0, "raman_active": false, "kinetic_energy": "O 57%, Ti 43%"}, {"frequency_cm-1": 289, "symmetry": "Bg", "relative_intensity": null, "raman_active": true, "kinetic_energy": "Ti 64%, O 36%"}, {"frequency_cm-1": 297, "symmetry": "Au (∥ b)", "relative_intensity": 0, "raman_active": false, "kinetic_energy": "Ti 79%, O 21%"}, {"frequency_cm-1": 297, "symmetry": "Ag", "relative_intensity": null, "raman_active": true, "kinetic_energy": "O 55%, Ti 45%"}, {"frequency_cm-1": 299, "symmetry": "Au (∥ b)", "relative_intensity": 0, "raman_active": false, "kinetic_energy": "Ti 58%, O 42%"}, {"frequency_cm-1": 302, "symmetry": "Bg", "relative_intensity": null, "raman_active": true, "kinetic_energy": "Ti 72%, O 28%"}, {"frequency_cm-1": 309, "symmetry": "Bu (⊥ b)", "relative_intensity": 52, "raman_active": false, "kinetic_energy": "O 73%, Ti 27%"}, {"frequency_cm-1": 313, "symmetry": "Au (∥ b)", "relative_intensity": 51, "raman_active": false, "kinetic_energy": "O 60%, Ti 40%"}, {"frequency_cm-1": 315, "symmetry": "Bg", "relative_intensity": null, "raman_active": true, "kinetic_energy": "O 67%, Ti 33%"}, {"frequency_cm-1": 318, "symmetry": "Ag", "relative_intensity": null, "raman_active": true, "kinetic_energy": "O 74%, Ti 26%"}, {"frequency_cm-1": 322, "symmetry": "Au (∥ b)", "relative_intensity": 7, "raman_active": false, "kinetic_energy": "Ti 56%, O 44%"}, {"frequency_cm-1": 337, "symmetry": "Ag", "relative_intensity": null, "raman_active": true, "kinetic_energy": "Ti 58%, O 42%"}, {"frequency_cm-1": 337, "symmetry": "Bu (⊥ b)", "relative_intensity": 19, "raman_active": false, "kinetic_energy": "O 85%"}, {"frequency_cm-1": 344, "symmetry": "Bu (⊥ b)", "relative_intensity": 2, "raman_active": false, "kinetic_energy": "O 76%, Ti 24%"}, {"frequency_cm-1": 348, "symmetry": "Bg", "relative_intensity": null, "raman_active": true, "kinetic_energy": "O 94%"}, {"frequency_cm-1": 356, "symmetry": "Bg", "relative_intensity": null, "raman_active": true, "kinetic_energy": "O 93%"}, {"frequency_cm-1": 362, "symmetry": "Au (∥ b)", "relative_intensity": 0, "raman_active": false, "kinetic_energy": "O 82%, Ti 18%", "motion": "stretches Ti–O"}, {"frequency_cm-1": 364, "symmetry": "Ag", "relative_intensity": null, "raman_active": true, "kinetic_energy": "Ti 50%, O 50%", "motion": "stretches Ti–O"}, {"frequency_cm-1": 372, "symmetry": "Au (∥ b)", "relative_intensity": 3, "raman_active": false, "kinetic_energy": "Ti 84%, O 16%"}, {"frequency_cm-1": 373, "symmetry": "Bg", "relative_intensity": null, "raman_active": true, "kinetic_energy": "O 77%, Ti 23%"}, {"frequency_cm-1": 373, "symmetry": "Bu (⊥ b)", "relative_intensity": 0, "raman_active": false, "kinetic_energy": "Ti 59%, O 41%"}, {"frequency_cm-1": 377, "symmetry": "Bu (⊥ b)", "relative_intensity": 21, "raman_active": false, "kinetic_energy": "Ti 71%, O 29%"}, {"frequency_cm-1": 387, "symmetry": "Bg", "relative_intensity": null, "raman_active": true, "kinetic_energy": "O 70%, Ti 30%", "motion": "stretches Ti–O"}, {"frequency_cm-1": 397, "symmetry": "Ag", "relative_intensity": null, "raman_active": true, "kinetic_energy": "O 62%, Ti 38%", "motion": "stretches Ti–O"}, {"frequency_cm-1": 402, "symmetry": "Au (∥ b)", "relative_intensity": 62, "raman_active": false, "kinetic_energy": "O 78%, Ti 22%", "motion": "stretches Ti–O"}, {"frequency_cm-1": 406, "symmetry": "Bg", "relative_intensity": null, "raman_active": true, "kinetic_energy": "O 76%, Ti 24%"}, {"frequency_cm-1": 407, "symmetry": "Bu (⊥ b)", "relative_intensity": 70, "raman_active": false, "kinetic_energy": "O 90%", "motion": "stretches Ti–O"}, {"frequency_cm-1": 410, "symmetry": "Ag", "relative_intensity": null, "raman_active": true, "kinetic_energy": "O 67%, Ti 33%", "motion": "stretches Ti–O"}, {"frequency_cm-1": 428, "symmetry": "Au (∥ b)", "relative_intensity": 52, "raman_active": false, "kinetic_energy": "O 76%, Ti 24%", "motion": "stretches Ti–O"}, {"frequency_cm-1": 429, "symmetry": "Bg", "relative_intensity": null, "raman_active": true, "kinetic_energy": "O 86%", "motion": "stretches Ti–O"}, {"frequency_cm-1": 435, "symmetry": "Ag", "relative_intensity": null, "raman_active": true, "kinetic_energy": "O 58%, Ti 42%"}, {"frequency_cm-1": 436, "symmetry": "Au (∥ b)", "relative_intensity": 44, "raman_active": false, "kinetic_energy": "O 78%, Ti 22%"}, {"frequency_cm-1": 440, "symmetry": "Bu (⊥ b)", "relative_intensity": 44, "raman_active": false, "kinetic_energy": "O 85%", "motion": "stretches Ti–O"}, {"frequency_cm-1": 441, "symmetry": "Ag", "relative_intensity": null, "raman_active": true, "kinetic_energy": "O 84%, Ti 16%", "motion": "stretches Ti–O"}, {"frequency_cm-1": 449, "symmetry": "Au (∥ b)", "relative_intensity": 1, "raman_active": false, "kinetic_energy": "O 88%", "motion": "stretches Ti–O"}, {"frequency_cm-1": 451, "symmetry": "Bu (⊥ b)", "relative_intensity": 100, "raman_active": false, "kinetic_energy": "O 81%, Ti 19%", "motion": "stretches Ti–O"}, {"frequency_cm-1": 451, "symmetry": "Bg", "relative_intensity": null, "raman_active": true, "kinetic_energy": "O 82%, Ti 18%", "motion": "stretches Ti–O"}, {"frequency_cm-1": 462, "symmetry": "Bu (⊥ b)", "relative_intensity": 72, "raman_active": false, "kinetic_energy": "O 83%, Ti 17%", "motion": "stretches Ti–O"}, {"frequency_cm-1": 467, "symmetry": "Ag", "relative_intensity": null, "raman_active": true, "kinetic_energy": "O 72%, Ti 28%"}, {"frequency_cm-1": 467, "symmetry": "Au (∥ b)", "relative_intensity": 18, "raman_active": false, "kinetic_energy": "O 60%, Ti 40%"}, {"frequency_cm-1": 476, "symmetry": "Bg", "relative_intensity": null, "raman_active": true, "kinetic_energy": "O 86%", "motion": "stretches Ti–O"}, {"frequency_cm-1": 481, "symmetry": "Ag", "relative_intensity": null, "raman_active": true, "kinetic_energy": "O 66%, Ti 34%"}, {"frequency_cm-1": 483, "symmetry": "Bu (⊥ b)", "relative_intensity": 10, "raman_active": false, "kinetic_energy": "O 96%", "motion": "stretches Ti–O"}, {"frequency_cm-1": 487, "symmetry": "Ag", "relative_intensity": null, "raman_active": true, "kinetic_energy": "O 76%, Ti 24%"}, {"frequency_cm-1": 488, "symmetry": "Au (∥ b)", "relative_intensity": 6, "raman_active": false, "kinetic_energy": "O 68%, Ti 32%", "motion": "stretches Ti–O"}, {"frequency_cm-1": 507, "symmetry": "Bu (⊥ b)", "relative_intensity": 20, "raman_active": false, "kinetic_energy": "O 81%, Ti 19%", "motion": "stretches Ti–O"}, {"frequency_cm-1": 511, "symmetry": "Bg", "relative_intensity": null, "raman_active": true, "kinetic_energy": "O 92%", "motion": "stretches Ti–O"}, {"frequency_cm-1": 529, "symmetry": "Ag", "relative_intensity": null, "raman_active": true, "kinetic_energy": "O 94%", "motion": "stretches Ti–O"}, {"frequency_cm-1": 539, "symmetry": "Au (∥ b)", "relative_intensity": 0, "raman_active": false, "kinetic_energy": "O 96%", "motion": "stretches Ti–O"}, {"frequency_cm-1": 542, "symmetry": "Bu (⊥ b)", "relative_intensity": 17, "raman_active": false, "kinetic_energy": "O 95%", "motion": "stretches Ti–O"}, {"frequency_cm-1": 546, "symmetry": "Bg", "relative_intensity": null, "raman_active": true, "kinetic_energy": "O 94%", "motion": "stretches Ti–O"}, {"frequency_cm-1": 552, "symmetry": "Ag", "relative_intensity": null, "raman_active": true, "kinetic_energy": "O 94%", "motion": "stretches Ti–O"}, {"frequency_cm-1": 554, "symmetry": "Bg", "relative_intensity": null, "raman_active": true, "kinetic_energy": "O 85%, Ti 15%", "motion": "stretches Ti–O"}, {"frequency_cm-1": 567, "symmetry": "Au (∥ b)", "relative_intensity": 14, "raman_active": false, "kinetic_energy": "O 90%", "motion": "stretches Ti–O"}, {"frequency_cm-1": 580, "symmetry": "Bu (⊥ b)", "relative_intensity": 15, "raman_active": false, "kinetic_energy": "O 97%", "motion": "stretches Ti–O"}, {"frequency_cm-1": 582, "symmetry": "Ag", "relative_intensity": null, "raman_active": true, "kinetic_energy": "O 89%", "motion": "stretches Ti–O"}, {"frequency_cm-1": 588, "symmetry": "Au (∥ b)", "relative_intensity": 28, "raman_active": false, "kinetic_energy": "O 95%", "motion": "stretches Ti–O"}, {"frequency_cm-1": 590, "symmetry": "Bg", "relative_intensity": null, "raman_active": true, "kinetic_energy": "O 85%", "motion": "stretches Ti–O"}, {"frequency_cm-1": 608, "symmetry": "Bg", "relative_intensity": null, "raman_active": true, "kinetic_energy": "O 76%, Ti 24%", "motion": "stretches Ti–O"}, {"frequency_cm-1": 631, "symmetry": "Ag", "relative_intensity": null, "raman_active": true, "kinetic_energy": "O 89%", "motion": "stretches Ti–O"}, {"frequency_cm-1": 654, "symmetry": "Au (∥ b)", "relative_intensity": 0, "raman_active": false, "kinetic_energy": "O 94%", "motion": "stretches Ti–O"}, {"frequency_cm-1": 660, "symmetry": "Bu (⊥ b)", "relative_intensity": 27, "raman_active": false, "kinetic_energy": "O 96%", "motion": "stretches Ti–O"}, {"frequency_cm-1": 671, "symmetry": "Bu (⊥ b)", "relative_intensity": 58, "raman_active": false, "kinetic_energy": "O 90%", "motion": "stretches Ti–O"}, {"frequency_cm-1": 687, "symmetry": "Ag", "relative_intensity": null, "raman_active": true, "kinetic_energy": "O 88%", "motion": "stretches Ti–O"}, {"frequency_cm-1": 714, "symmetry": "Bg", "relative_intensity": null, "raman_active": true, "kinetic_energy": "O 91%", "motion": "stretches Ti–O"}, {"frequency_cm-1": 792, "symmetry": "Au (∥ b)", "relative_intensity": 2, "raman_active": false, "kinetic_energy": "O 81%, Ti 19%", "motion": "stretches Ti–O"}]}, "ground_state": {"method": "r²SCAN+U", "program": "dft", "energy_above_hull_meV_per_atom": 0, "magnetic_order": "antiferromagnetic"}, "notes_on_the_results": {"notes": ["HSE06 gave no electronic permittivity. In HSE06 the crystal doesn't keep its magnetic order. So PBEsol stood in for HSE06, with a U of 4 eV on Ti. In our tests PBEsol+U's value was 8 to 34% above HSE06's in seven magnets, and 81% in one with a narrow gap, so it doesn't compare well with another crystal's in HSE06.", "The Born charges, as means over directions and each element's atoms, are 4.33 for Ti and −2.60 for O. A line's dipole needn't follow from the mean Born charges, since their principal values run from 2.83 to 6.12 for Ti and from −4.67 to −0.95 for O.", "The remaining notes are on the crystal's structure and ground state.", "Against the structure on which the magnetic orders were first compared, the lowest one's relaxation shifts atoms by up to 0.05 Å."]}, "run_times": {"this_property": ["r²SCAN+U finite-difference Γ-point phonons with their ground state (32 atoms, 72 k-points, spin-polarised): 87 min on 16 vCPUs (Intel Xeon).", "r²SCAN+U single point with Berry-phase polarisation, 49 runs (32 atoms, 192 k-points, spin-polarised): 1.8 to 7.4 min each on 16 vCPUs, summing to 3.2 h.", "HSE06 single point (32 atoms, 36 k-points, spin-polarised): 33 min on 16 vCPUs (Intel Xeon).", "PBEsol+U single point, 2 runs (32 atoms, 36 k-points, spin-polarised): 48 s to 2.0 min each on 4 vCPUs (Intel Xeon).", "PBEsol+U single point (32 atoms, 120 k-points, spin-polarised): 54 s on 16 vCPUs (Intel Xeon).", "PBEsol+U search for the lowest filling of the orbitals (32 atoms, 9 k-points, spin-polarised, light settings): 4.2 min on 4 vCPUs (Intel Xeon).", "PBEsol+U single point with band energies, 2 runs (32 atoms, 120 k-points, spin-polarised): 44 s (bands at 34 k-points) and 98 s (bands at 86 k-points) on 16 vCPUs (Intel Xeon).", "PBEsol+U DFPT permittivity and Born charges with their ground state (32 atoms, 50 k-points, 72-point k-mesh for the field's response in a reduced basis, spin-polarised): 7.1 min on 16 vCPUs (AMD EPYC).", "Together these used 87 vCPU-hours."]}}